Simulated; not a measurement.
{"formula": "CrTi2O5", "space_group": "P-1", "property": "altermagnetism and spin splitting", "method": {"name": "r²SCAN+U (U = 1 eV on Cr and 1.4 eV on Ti)", "program": "dft", "known_error": "Its classing of a given order agreed with a second analysis for all 137 antiferromagnets in our tests, so it is as sure as the calculated order and structure."}, "notes": ["These values belong to the calculated collinear order, which may well not be the real one, and another order would have others.", "The remaining notes are on the crystal's structure and ground state.", "In our tests on oxides, the gap in r²SCAN with a U missed measured ones by 0.5 eV on average, and was about as often too wide as too narrow.", "r²SCAN+U can choose the wrong magnetic order, or give one to a crystal that really has none.", "With a U, an order of the d orbitals can distort a crystal far more than it really does."], "caution": "The crystal's structure or ground state is in some doubt; see the notes after the results.", "values": {"is_altermagnet": false, "largest_spin_moment_within_a_sphere_μB": 2.44, "best_other_order_less_best_altermagnet_meV_per_magnetic_atom": -55}, "structure": {"cell": {"a": 5.026, "b": 5.701, "c": 7.045, "alpha": 70.37, "beta": 89.7, "gamma": 64.17}, "sites": [["Cr", "1a", 0, 0, 0], ["Cr", "1b", 0, 0, 0.5], ["Ti", "2i", 0.36, 0.2704, 0.2731], ["Ti", "2i", 0.3753, 0.2655, 0.7734], ["O", "2i", 0.0485, 0.6176, 0.1532], ["O", "2i", 0.1923, 0.008, 0.2483], ["O", "2i", 0.2553, 0.1692, 0.5427], ["O", "2i", 0.3463, 0.6326, 0.6559], ["O", "2i", 0.4126, 0.8533, 0.9346]], "relaxed_in": "r²SCAN+U (U = 1 eV on Cr and 1.4 eV on Ti)", "starting_structure": "a calculated one from the Materials Project"}, "ground_state": {"method": "r²SCAN+U", "program": "dft", "energy_above_hull_meV_per_atom": 0, "magnetic_order": "antiferromagnetic", "kind_of_order_is_decided_in_this_method": false}, "notes_on_the_results": {"notes": ["In the calculated order, spins are opposed in all of the Cr1–Ti2 pairs at 3.00 Å and in none at 3.04 Å. An element's sites are numbered as they come in the structure. The real crystal's pattern can be another.", "It isn't an altermagnet, since a translation takes one spin's atoms to the other's, which makes the two spins' bands the same at every k-point. Of the orders that were searched, the best altermagnet lies 55 meV per magnetic atom higher. That compares the best order of each sort on the structure and k-points of the search's rougher runs, and so leaves out what each gains by relaxing.", "The remaining notes are on the crystal's structure and ground state.", "The crystal's relaxation began in space group C2/c with 16 atoms in the primitive cell, and didn't keep that symmetry.", "The lowest calculated mixture of competing phases rests on the fitted energy of Cr, with which that metal's compounds are usually off by 0.1 eV for each of its atoms, and seldom by over 0.3. Alloys and other metal-rich compounds of Cr are left out in r²SCAN+U, and one of them might lower the mixture.", "Against the structure on which the magnetic orders were first compared, the lowest one's relaxation strains the crystal by up to 1.0% and shifts atoms by up to 0.09 Å."]}}